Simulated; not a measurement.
{"formula": "CaSe", "space_group": "Fm-3m", "property": "the elastic constants, and the bulk, shear and Young's moduli", "method": {"name": "small strains, starting from the crystal as relaxed in BLYP", "program": "our DFT code", "run_in": "BLYP", "as_run": ["Our DFT code strained the relaxed crystal, in BLYP."], "in_general": "The cell is strained slightly along each independent direction, its atoms are relaxed, and the elastic constants are read from the stresses, in the ground state's own method and magnetic order. The moduli are Hill's means for a dense polycrystal at 0 K. They say how a perfect crystal gives at first, and nothing of when it yields or breaks. Our DFT code, VASP or ABINIT gives the forces and stresses, and our own scripts fit the constants to them. Outside our DFT code they also relax the atoms, and they correct VASP's stress for its cutoff."}, "notes": ["Our DFT code strained the relaxed crystal, in BLYP."], "values": {"bulk_modulus_in_GPa": 44, "shear_modulus_in_GPa": 31, "Young's_modulus_in_GPa": 75}, "structure": {"cell": {"a": 6.04}, "sites": [["Ca", "4a", 0, 0, 0], ["Se", "4b", 0.5, 0.5, 0.5]], "relaxed_in": "BLYP", "starting_structure": "a measured one from the Crystallography Open Database"}, "notes_on_the_results": {"notes": ["Elastic constants in GPa (atoms relaxed under strains of about 1%): C₁₁ = 92.4, C₁₂ = 20.5, C₄₄ = 27.7.", "A polycrystal, by Hill's mean: bulk modulus 44.4 GPa, shear modulus 30.8 GPa, Young's modulus 75.0 GPa, Poisson's ratio 0.22."]}, "run_times": {"this_calculation": ["Our DFT code, BLYP relaxation in a fixed cell for the elastic constants, 2 runs (2 atoms, 7×7×7 k-mesh, 1 step): 2 s each on 4 vCPUs (Intel Xeon)."]}}